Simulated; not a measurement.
{"formula": "Cr9Ru4", "space_group": "R-3m", "property": "a calculation that gave no result", "of": {"calculation": "the spins' linear response", "settings": {"transition": "Néel", "functional": "r2SCAN"}}, "method": {"name": "the spins' linear response, for the crystal as relaxed in r²SCAN", "program": "dft"}, "notes": ["The remaining notes are on the crystal's structure and ground state.", "r²SCAN puts the magnetic metals Cr, Fe and Co too low in energy beside many of their compounds, so one that has been made can seem unstable, most of all where that element is among its competing phases.", "r²SCAN can give a metal moments that are too large, or that the real one lacks, and can choose the wrong order."], "caution": "The crystal's structure or ground state is in some doubt; see the notes after the results.", "structure": {"cell": {"a": 4.662, "c": 25.582}, "sites": [["Cr", "3a", 0, 0, 0], ["Cr", "6c", 0, 0, 0.4572], ["Cr", "18h", 0.1656, 0.8344, 0.7425], ["Ru", "6c", 0, 0, 0.1676], ["Ru", "6c", 0, 0, 0.3518]], "relaxed_in": "r²SCAN", "starting_structure": "a calculated one from the Open Quantum Materials Database"}, "ground_state": {"method": "r²SCAN", "program": "dft", "energy_above_hull_meV_per_atom": 278, "magnetic_order": "antiferromagnetic"}, "notes_on_the_results": {"notes": ["The calculation in r²SCAN gave no ordering temperature. The response didn't end in the time that it was given, so there are no values.", "The remaining notes are on the crystal's structure and ground state.", "In its magnetic order, a distortion shifts atoms by up to 0.02 Å, which is averaged out in the structure that is given."]}, "run_times": {"this_calculation": ["r²SCAN single point (13 atoms, 100 k-points, spin-polarised, light settings): 27 s on 4 vCPUs (AMD EPYC).", "r²SCAN single point with exchange couplings, unfinished (13 atoms, 605 k-points, spin-polarised): 5.0 h on 16 vCPUs (Intel Xeon).", "Together these used 80 vCPU-hours."]}}